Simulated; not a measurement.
{"formula": "CaBi3O6", "space_group": "R-3", "property": "surface energy and work function", "of": {"face": "(3 -2 -1 2)", "terminations": ["Bi, with O (out of 3 O) at 0.99 Å, O (out of 3 O) at 1.19 Å, O at 1.53 Å, O at 1.79 Å and Bi at 2.18 Å beneath it as cut", "Bi, with O at 0.34 Å, 2 O (out of 3 O) at 0.70 Å, 2 O (out of 3 O) at 1.01 Å, O at 1.30 Å, O at 1.38 Å, O at 1.55 Å, Bi at 1.71 Å and Ca2Bi2 at 2.26 Å beneath it as cut"]}, "method": {"name": "r²SCAN on a slab", "program": "dft"}, "notes": ["The cut isn't flat, but goes round some atoms.", "The slab's two sides differ, so its energy and stress are their means, and any pair of numbers is in the order of the terminations.", "The slab is bare and stoichiometric. A learned potential (PET-OMat) chose its cut and starting positions, from which r²SCAN relaxed it, with its middle held.", "The values leave out spin–orbit coupling."], "caution": "Some of these results are doubtful; see the notes after them.", "structure": {"cell": {"a": 9.705, "c": 11.803}, "sites": [["Ca", "3a", 0, 0, 0], ["Ca", "3b", 0, 0, 0.5], ["Bi", "18f", 0.0282, 0.2637, 0.2153], ["O", "18f", -0.0282, 0.2011, 0.4008], ["O", "18f", 0.0395, 0.1889, 0.8619]], "relaxed_in": "r²SCAN", "starting_structure": "a calculated one from the Alexandria database", "slab": {"atoms": 80, "thickness_A": 11.2, "surface_cell": {"a": 9.66, "b": 11.88, "gamma": 89.8}}}, "values": {"mean_surface_energy_J_per_m2": null, "work_function_eV": null}, "ground_state": {"method": "r²SCAN", "program": "dft", "energy_above_hull_meV_per_atom": 93, "magnetic_order": "none"}, "notes_on_the_results": {"notes": ["More than 3.5 Å below the face, neighbouring atoms move 0.8 Å against each other as the slab relaxes, so it may no longer be a piece of this crystal. So its figures are unreliable, and none is given as a value.", "The cut breaks 10.5 Bi–O (2.19 to 2.49 Å) and 3.5 Ca–O (2.34 to 2.41 Å) bonds per nm², besides 3.5 Bi–O (2.88 Å) contacts, for the two new faces together.", "The remaining notes are on the crystal's structure and ground state.", "By the formula's charges, its Bi has a partly filled s shell, so in the real crystal those ions may split into two valences and open a gap. In our tests BaBiO₃, SrBiO₃ and BiO₂ were metals with one Bi site, but had gaps in lower forms with two."], "on_the_method": {"known_error": "None applies, since it gives no value."}}, "run_times": {"this_property": ["The learned potential PET-OMat, first guess at the structure, which DFT may not use (20 atoms): 11 s on 4 vCPUs (AMD EPYC).", "The learned potential PET-OMat, screening and relaxations of candidate slabs, 4 runs (at most 112 atoms): from 89 s (1 face) to 8.0 min (13 faces) on 16 vCPUs, summing to 13 min.", "r²SCAN relaxation in a fixed cell, 5 runs (80 atoms, 16 k-points, cell with vacuum): from 3.5 min (9 steps) to 10 min (18 steps) on 16 vCPUs (AMD EPYC), summing to 30 min.", "r²SCAN single point, 8 runs: from 57 s (20 atoms, 720 k-points) to 3.8 min (80 atoms, 30 k-points, cell with vacuum) on 16 vCPUs (AMD EPYC), summing to 17 min.", "r²SCAN single point with band energies, 3 runs (80 atoms, 30 k-points, bands at 14 k-points, cell with vacuum): 3.1 to 4.5 min each on 16 vCPUs (AMD EPYC), summing to 11 min.", "Together these used 19 vCPU-hours.", "These runs were for 5 cuts of its faces together."]}}